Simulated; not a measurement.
{"formula": "Ti2Ta4Si3C3", "space_group": "C2/c", "property": "plasma frequency and Fermi velocity", "method": {"name": "r²SCAN", "program": "The DFT code and BoltzTraP2 26.3.1", "known_error": "In our tests on 28 metals, its plasma frequencies missed the measured ones by 13% in the median and were mostly too high, most of all in the magnets Fe and FeSn, at 1.7 and 2.6 times the measured."}, "notes": ["BoltzTraP2 interpolated the bands from 3877 irreducible k-points. The sums over the Fermi surface are at 300 K, without spin–orbit coupling. The plasma frequency is Drude's, unscreened. All electrons are taken to have one mean free path λ, which isn't calculated. Correlations that make electrons heavier are left out."], "structure": {"cell": {"a": 9.364, "b": 5.43, "c": 12.975, "beta": 103.93}, "sites": [["Ti", "8f", 0.0517, 0.0827, 0.9071], ["Ta", "8f", 0.1157, 0.4151, 0.0972], ["Ta", "8f", 0.2184, 0.4171, 0.4027], ["Si", "4e", 0, 0.6004, 0.25], ["Si", "8f", 0.1583, 0.0757, 0.2502], ["C", "4c", 0.25, 0.25, 0], ["C", "8f", 0.0828, 0.2482, 0.5]], "relaxed_in": "r²SCAN", "starting_structure": "a calculated one from the Open Quantum Materials Database"}, "values": {"plasma_frequency_eV": 4.39, "rms_fermi_velocity_1e5_m_per_s": 4.52, "resistivity_times_mean_free_path_1e-16_ohm_m2": 13.3, "lowest_plasma_frequency_eV": 3.74, "highest_plasma_frequency_eV": 4.74, "resistivity_times_mean_free_path_along_best_axis_1e-16_ohm_m2": 11.9, "resistivity_times_mean_free_path_along_worst_axis_1e-16_ohm_m2": 17.1}, "ground_state": {"method": "r²SCAN", "program": "dft", "energy_above_hull_meV_per_atom": 77, "magnetic_order": "none"}, "notes_on_the_results": {"notes": ["The plasma frequency is 4.74 eV at 5° from a, 4.62 along b and 3.74 at 5° from the normal to the ab plane, with a root mean square of 4.39. On their own k-mesh, these sums have 0.48 states per eV and atom at the Fermi level.", "The resistivity times λ is 11.9 × 10⁻¹⁶ Ω m² along b, 12.0 at 5° from a and 17.1 at 5° from the normal to the ab plane, with a harmonic mean of 13.3."]}, "run_times": {"this_property": ["r²SCAN single point with band energies, 13 runs (24 atoms, 144 k-points): from 25 s (bands at 70 k-points) to 2.0 min (bands at 969 k-points) on 16 vCPUs, summing to 14 min.", "BoltzTraP2, band interpolation and Boltzmann transport, 4 runs (24 atoms): from 6 s (10 bands, 70 irreducible k-points) to 15 s (11 bands, 1,357 irreducible k-points) on 4 vCPUs (AMD EPYC), summing to 37 s.", "BoltzTraP2, band interpolation and Boltzmann transport (24 atoms, 11 bands, 3,877 irreducible k-points): 35 s on 32 vCPUs (AMD EPYC).", "Together these used 4.2 vCPU-hours."]}}